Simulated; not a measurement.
{"formula": "BaAgMgF7", "space_group": "P2_1/c", "property": "refractive index and optical absorption", "method": {"name": "r²SCAN by independent particles, moved to HSE06's gap, without excitons, local fields, phonons or spin–orbit coupling", "program": "dft", "known_error": "We have no test on magnets, and in our tests on 54 other crystals with direct gaps over 1.2 eV, it missed the refractive index measured below the gap by 3% on average."}, "notes": ["The onsets share the error of HSE06's gap. We have no test on such magnets, and in our tests on 44 magnetic insulators of 3d metals HSE06 missed the measured gap by 0.7 eV on average.", "Coordinates of k are in the reciprocal axes of the conventional cell.", "The remaining notes are on the crystal's structure and ground state.", "r²SCAN can choose the wrong magnetic order, or give one to a crystal that really has none."], "caution": "Some of these results are doubtful; see the notes after them.", "structure": {"cell": {"a": 5.609, "b": 10, "c": 9.74, "beta": 92.91}, "sites": [["Ag", "4e", 0.1937, 0.1107, 0.3167], ["Ba", "4e", 0.2677, 0.6779, 0.4973], ["Mg", "4e", 0.3084, 0.1074, 0.6921], ["F", "4e", 0.0214, 0.2119, 0.7529], ["F", "4e", 0.103, 0.0403, 0.1246], ["F", "4e", 0.1351, 0.5493, 0.1205], ["F", "4e", 0.2558, 0.2002, 0.5103], ["F", "4e", 0.3752, 0.561, 0.8778], ["F", "4e", 0.3979, 0.0374, 0.8687], ["F", "4e", 0.4872, 0.2198, 0.2524]], "relaxed_in": "r²SCAN", "starting_structure": "a calculated one from the Materials Project"}, "values": {"refractive_index_at_long_wavelengths": 1.71, "electronic_permittivity": 2.94, "refractive_index_at_589_nm": 1.79, "refractive_index_at_589_nm_by_polarisation": {"at 19° from a": 1.75, "along b": 1.8, "at 22° from c": 1.82}, "birefringence_at_long_wavelengths": 0.043, "birefringence_at_589_nm": 0.065, "abbe_number": 9.5, "onset_of_direct_absorption_at_1_per_μm_eV": 2.9, "onset_above_band_gap_eV": 0.01, "onset_of_direct_absorption_at_10_per_μm_eV": 3.08, "direct_absorption_at_589_nm_per_μm": 0, "efficiency_of_an_ideal_solar_cell_0.5_μm_thick_by_direct_absorption_percent": 4.6}, "ground_state": {"method": "r²SCAN", "program": "dft", "energy_above_hull_meV_per_atom": 31, "magnetic_order": "antiferromagnetic"}, "notes_on_the_results": {"notes": ["Every transition is moved up by 1.55 eV, which makes the least direct gap 2.90 eV, as in HSE06. That is also its band gap, to within 0.02 eV.", "The transition across r²SCAN's least direct gap, at the zone-boundary point k = (0.5, 0, 0), is forbidden or nearly so: its Kane energy 2|p|²/m is under 0.01 eV. No transition at that point up to 3.0 eV higher has a mean Kane energy of 1 eV.", "The polarisations' onsets lie close together: their spread, from where one reaches 1 per μm to where all do, is 0.04 eV.", "Up to 10 eV, the mean ε₂, smoothed by 0.1 eV, has peaks of 1.4 at 3.1 eV, 3.8 at 4.9 eV, 2.5 at 5.9 eV and 0.23 at 7.2 eV.", "Sunlight (AM1.5G) offers 2.5 mA/cm² above the band gap of 2.88 eV, of which a film 500 nm thick on a mirror, with no reflection at its front, absorbs 1.9. With only the radiative loss of a perfect absorber with that gap, a film's efficiency would be 4.6%. That is as uncertain as the absorption near the edge.", "The shift exceeds the gap that it corrects, so the strength of the absorption near the edge is uncertain. Where that absorption is strong, the index is uncertain too, even at long wavelengths. In a magnet one shift for all transitions is crude, and those within an ion's own shell, which colour many such crystals, are missing.", "The remaining notes are on the crystal's structure and ground state.", "Without a U, the gap in r²SCAN of a compound with moments on an open d shell can be several times too narrow."]}, "run_times": {"this_property": ["HSE06 single point with band energies (40 atoms, 16 k-points, bands at 4 k-points, spin-polarised): 77 s on 32 vCPUs (AMD EPYC).", "r²SCAN single point with independent-particle optics (40 atoms, 84 k-points, 314 bands, k·p interpolation between the k-points, spin-polarised): 4.2 min on 16 vCPUs (AMD EPYC).", "r²SCAN single point with independent-particle optics (40 atoms, 84 k-points, 1 k-point for the optics, 71 empty bands, spin-polarised): 3.8 min on 16 vCPUs (AMD EPYC).", "Together these used 2.8 vCPU-hours."]}}